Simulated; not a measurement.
{"material": "amorphous In₅₅Sn₂₈Ga₁₇ oxide", "family": "amorphous oxide semiconductors", "design": {"base": "In", "second": "Sn", "second_percent": 28, "third": "Ga", "third_percent": 17, "fourth": null, "fourth_percent": 0}, "nominal_atomic_percent": {"Ga": 6.44, "In": 20.83, "O": 62.12, "Sn": 10.61}, "method": "One cell of this glass, which learned potentials quenched from the melt and DFT then relaxed. One cell's values scatter about the glass's. Springs kept the hot anions from pairing. So fast a quench leaves more disorder than a real glass has, and the composition may really crystallise or unmix. VASP then calculated the cells in r²SCAN+rVV10 at one k-point, without spin. A cell counts as relaxed if no force is over 0.15 eV/Å. A learned potential proposes how the ions follow a strain or a field, and directions in which it slides are pinned. That can leave one cell's modulus a fifth too high. The moduli are Voigt's averages, an upper bound. Neighbours are counted within 1.32 times the cation's usual distance to its three nearest anions, and their means are over the cations. The mean bond length averages each kind of bond's median. The formation energy is from the elements' crystals and molecules, whose runs had their own cutoff and k-meshes, with no correction. The electrons' responses are plain r²SCAN's. ε∞ is from our DFT code, by perturbation theory on a 3×3×3 mesh, with the cells as VASP had relaxed them. The ions' part of κ is VASP's, with Born charges from a finite field at one k-point. The spectrum is VASP's, of independent electrons on a 3×3×3 mesh, with the empty bands raised by HSE06's shift. Tauc's line is fitted where α is 30,000 to 200,000 per cm, and no gap is given where it ends well below the cells' lowest transitions. The index is at 633 nm, from our DFT code's ε∞, with that spectrum's dispersion.", "check_against_measurements": {"summary": "Against measurements on dense films and bulk glasses of oxides and oxynitrides, this method's mean error, and its root-mean-square error in a change, were: density 1% low and 5% (45 cases); Young's modulus 18% low and 21% (29 cases); index 1% high and 3% (34 cases); dielectric constant κ 3% low and 37% (76 cases); Tauc gap 13% low and 23% (31 cases, and 1 with no value). Over amorphous materials of all sorts, they were 1% high and 2% for 50 bond lengths, and 1% high and 13% for 53 coordination numbers. No formation energy or thermal conductivity was compared. Those cases had ε∞ from VASP's finite field at one k-point, so the index and κ with our DFT code's ε∞ haven't been compared with measurements.", "properties": {"density": {"bar": "met", "least_change_taken_as_resolved": "12%"}, "Young's modulus": {"bar": "missed, with an error in a change of 21% (23% among films), against a bar of 11% and 64% for predicting no change", "least_change_taken_as_resolved": "26%"}, "refractive index": {"bar": "missed, with an error in a change of 4.1% among films, against a bar of 3.5% and 19% for predicting no change", "least_change_taken_as_resolved": "7%"}, "dielectric constant κ": {"bar": "missed, with an error in a change of 37% (45% among films), against a bar of 15% and 90% for predicting no change", "least_change_taken_as_resolved": "57%"}, "mean bond length": {"bar": "missed, with an error in a change of 2.7% among films, against a bar of 2% and 22% for predicting no change", "least_change_taken_as_resolved": "4%"}, "mean coordination number": {"bar": "missed, with an error in a change of 13% (15% among films), against a bar of 10% and 69% for predicting no change", "least_change_taken_as_resolved": "17%"}}}, "atoms_in_the_cell": {"Ga": 6, "In": 20, "O": 61, "Sn": 11}, "density_g_per_cm3": 6.644, "youngs_modulus_gpa": 103.874, "mean_coordination": 5.459, "mean_bond_length_angstrom": 2.095, "formation_energy_ev_per_atom": -1.793, "static_dielectric_constant": 16.02, "refractive_index": 2.172, "bulk_modulus_gpa": 93.197, "shear_modulus_gpa": 39.519, "electronic_dielectric_constant": 4.419, "hse06_gap_between_levels_at_gamma_ev": 2.111, "failures": [], "structure_from_the_learned_potential": {"cubic_cell_side_angstrom": 10.788, "positions_angstrom": {"Ga": [[4.853, 0.722, 7.143], [1.929, 10.096, 6.763], [0.272, 10.01, 4.189], [3.961, 8.291, 8.235], [8.827, 7.391, 3.987], [3.973, 8.347, 2.038]], "In": [[9.692, 4.654, 8.402], [3.638, 5.584, 0.607], [9.312, 1.663, 2.594], [1.79, 1.717, 8.933], [6.06, 5.576, 3.179], [6.906, 8.946, 8.879], [4.5, 10.632, 0.133], [4.816, 3.312, 9.448], [6.647, 9.503, 2.844], [3.508, 0.156, 3.845], [0.485, 3.841, 0.452], [7.46, 3.784, 0.481], [10.311, 2.153, 6.576], [5.127, 8.052, 5.487], [10.13, 10.196, 9.1], [6.428, 5.932, 8.473], [1.518, 6.883, 5.603], [1.589, 3.517, 3.646], [3.95, 2.576, 1.719], [7.096, 2.999, 7.214]], "O": [[7.717, 0.386, 3.447], [2.357, 7.392, 1.234], [1.238, 8.356, 3.841], [3.061, 1.326, 0.051], [8.849, 3.86, 6.53], [8.644, 1.903, 8.37], [0.488, 5.942, 7.655], [10.031, 6.591, 5.434], [7.666, 5.989, 4.496], [1.393, 5.606, 10.331], [8.691, 9.299, 7.324], [9.837, 5.989, 2.983], [5.162, 1.144, 2.633], [5.386, 3.675, 3.957], [1.796, 10.737, 5.032], [5.96, 4.775, 6.736], [7.266, 7.227, 10.098], [5.175, 3.924, 0.743], [5.07, 2.496, 7.532], [8.298, 10.101, 10.093], [10.264, 8.089, 9.185], [2.948, 3.198, 5.199], [2.453, 4.113, 1.571], [6.899, 3.976, 9.242], [4.336, 5.571, 9.369], [0.005, 3.502, 4.978], [0.485, 1.769, 10.687], [4.8, 9.172, 9.537], [10.651, 3.256, 2.314], [10.744, 0.074, 2.491], [2.33, 1.632, 2.744], [4.767, 6.661, 1.921], [2.477, 7.491, 8.929], [10.485, 7.485, 1.002], [1.029, 9.86, 10.463], [3.035, 5.788, 6.685], [5.671, 7.683, 7.563], [4.508, 9.026, 3.707], [9.462, 9.061, 4.487], [8.241, 1.921, 0.684], [2.788, 3.522, 9.117], [3.448, 8.824, 6.545], [6.918, 8.966, 4.943], [3.13, 0.377, 7.817], [7.448, 5.39, 1.648], [2.987, 10.013, 1.773], [9.951, 0.635, 5.205], [8.454, 6.267, 7.86], [8.005, 7.968, 2.349], [9.388, 4.872, 10.566], [8.077, 3.107, 3.61], [6.385, 0.058, 8.062], [7.384, 1.424, 5.83], [1.805, 5.683, 3.867], [0.532, 0.411, 7.744], [5.686, 1.512, 10.358], [0.771, 8.58, 6.657], [0.383, 3.207, 8.161], [4.709, 6.231, 4.656], [5.505, 9.22, 1.218], [4.95, 0.707, 5.278]], "Sn": [[1.455, 0.47, 1.177], [7.491, 1.076, 9.717], [8.263, 10.36, 5.55], [0.843, 6.878, 2.607], [8.567, 6.785, 0.773], [2.287, 5.386, 8.491], [6.377, 1.884, 4.114], [4.315, 4.503, 5.641], [1.103, 7.798, 10.348], [9.875, 7.548, 7.252], [9.186, 4.623, 4.61]]}}, "structure_relaxed_by_dft": {"cubic_cell_side_angstrom": 10.768, "positions_angstrom": {"Ga": [[4.856, 0.709, 7.135], [1.916, 10.086, 6.75], [0.269, 10.004, 4.181], [3.935, 8.269, 8.213], [8.82, 7.38, 3.985], [3.973, 8.329, 2.012]], "In": [[9.649, 4.651, 8.401], [3.629, 5.576, 0.59], [9.305, 1.651, 2.625], [1.8, 1.711, 8.919], [6.042, 5.561, 3.163], [6.878, 8.937, 8.883], [4.51, 10.635, 0.151], [4.813, 3.296, 9.453], [6.637, 9.477, 2.842], [3.499, 0.138, 3.83], [0.476, 3.831, 0.451], [7.457, 3.774, 0.505], [10.303, 2.158, 6.575], [5.118, 8.023, 5.473], [10.112, 10.179, 9.061], [6.397, 5.918, 8.458], [1.557, 6.925, 5.597], [1.578, 3.513, 3.651], [3.949, 2.602, 1.771], [7.077, 2.991, 7.199]], "O": [[7.704, 0.384, 3.435], [2.357, 7.382, 1.226], [1.236, 8.34, 3.826], [3.078, 1.363, 0.061], [8.827, 3.856, 6.525], [8.671, 1.871, 8.332], [0.461, 5.935, 7.647], [10.013, 6.575, 5.424], [7.636, 5.985, 4.489], [1.381, 5.589, 10.318], [8.678, 9.292, 7.321], [9.831, 5.957, 2.978], [5.161, 1.117, 2.609], [5.341, 3.648, 3.913], [1.793, 10.73, 5.019], [5.944, 4.761, 6.713], [7.241, 7.215, 10.078], [5.177, 3.919, 0.752], [5.052, 2.49, 7.532], [8.296, 10.084, 10.087], [10.227, 8.069, 9.179], [2.93, 3.173, 5.21], [2.442, 4.128, 1.585], [6.917, 3.952, 9.224], [4.34, 5.557, 9.342], [10.768, 3.493, 4.977], [0.488, 1.766, 10.653], [4.766, 9.19, 9.503], [10.641, 3.228, 2.31], [10.73, 0.06, 2.471], [2.321, 1.629, 2.75], [4.772, 6.644, 1.897], [2.457, 7.461, 8.915], [10.469, 7.471, 1.011], [1.04, 9.85, 10.425], [3.025, 5.768, 6.679], [5.651, 7.68, 7.546], [4.5, 8.994, 3.695], [9.447, 9.051, 4.497], [8.256, 1.916, 0.695], [2.795, 3.513, 9.088], [3.394, 8.757, 6.499], [6.904, 8.951, 4.945], [3.135, 0.354, 7.812], [7.438, 5.394, 1.647], [2.984, 9.996, 1.757], [9.926, 0.662, 5.172], [8.41, 6.258, 7.834], [8.009, 7.967, 2.341], [9.368, 4.875, 10.558], [8.045, 3.115, 3.596], [6.404, 0.062, 8.042], [7.362, 1.429, 5.818], [1.814, 5.671, 3.887], [0.534, 0.428, 7.714], [5.707, 1.512, 10.34], [0.741, 8.584, 6.652], [0.403, 3.233, 8.158], [4.678, 6.208, 4.633], [5.52, 9.198, 1.196], [4.938, 0.701, 5.263]], "Sn": [[1.46, 0.478, 1.166], [7.516, 1.089, 9.707], [8.248, 10.348, 5.557], [0.859, 6.844, 2.604], [8.554, 6.783, 0.764], [2.245, 5.354, 8.465], [6.362, 1.87, 4.094], [4.294, 4.486, 5.63], [1.092, 7.79, 10.331], [9.841, 7.528, 7.24], [9.164, 4.623, 4.61]]}}, "run_times": ["r²SCAN response to a field in our DFT code, 4 runs (98 to 103 atoms): 25 to 34 s each on one H100."]}